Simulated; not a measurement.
{"formula": "Al2SnCl8", "space_group": "C2/c", "property": "spin–orbit splittings at the band edges", "method": {"name": "r²SCAN with spin–orbit coupling", "program": "dft", "known_error": "In our tests on 11 semiconductors with no atom heavier than tellurium, r²SCAN's split-off energies were typically 5% under the measured ones (in Carrier and Wei, arXiv:cond-mat/0403409), while its gaps are usually too narrow, and its spin splittings have had only one test against measurement (Sakano et al., arXiv:1205.3005)."}, "notes": ["The bands, and so the gap, were made self-consistent with spin–orbit coupling, with no atom moved.", "The crystal has an inversion, which with time reversal keeps every level twofold, so no band's spins are split.", "Coordinates of k are in the reciprocal axes of the conventional cell.", "The remaining notes are on the crystal's structure and ground state.", "The gap of a halide in r²SCAN+rVV10 is typically 25 to 35% too narrow, by our tests.", "With spin–orbit coupling a gap in r²SCAN+rVV10 is usually too narrow, so it needn't be nearer the real one than the gap without."], "structure": {"cell": {"a": 19.161, "b": 6.943, "c": 12.338, "beta": 132.13}, "sites": [["Al", "8f", 0.0977, 0.22, 0.1819], ["Sn", "4e", 0, 0.6074, 0.25], ["Cl", "8f", 0.0482, 0.3014, 0.4462], ["Cl", "8f", 0.1346, 0.2203, 0.0523], ["Cl", "8f", 0.1248, 0.0576, 0.7756], ["Cl", "8f", 0.1727, 0.4451, 0.3443]], "relaxed_in": "r²SCAN+rVV10", "starting_structure": "a calculated one from the Alexandria database"}, "values": {"r²SCAN_gap_without_the_coupling_eV": 4.41, "r²SCAN_gap_with_the_coupling_eV": 4.27, "valence_top_at": "Γ", "conduction_bottom_at": "zone-boundary point k = (1, 0, 0)", "valence_spin_splitting_meV": 0, "valence_spin_splitting_coefficient_α_eV_Å": 0, "conduction_spin_splitting_meV": 0, "conduction_spin_splitting_coefficient_α_eV_Å": 0}, "ground_state": {"method": "r²SCAN+rVV10", "program": "dft", "energy_above_hull_meV_per_atom": 10, "magnetic_order": "none"}, "notes_on_the_results": {"notes": ["Without the coupling, neither edge is a threefold level that lies clear of the other bands, so no split-off energy is given."]}, "run_times": {"this_property": ["r²SCAN single point, 2 runs (22 atoms): 18 s (24 k-points) and 18 s (72 k-points) on 4 vCPUs.", "r²SCAN single point with band energies, 2 runs (22 atoms, 24 k-points): 9 s (bands at 10 k-points) and 31 s (bands at 46 k-points) on 4 vCPUs.", "r²SCAN single point with band energies (22 atoms, 24 k-points, bands at 15 k-points): 6 s on 16 vCPUs (AMD EPYC).", "r²SCAN+SOC single point with band energies (22 atoms, 24 k-points, with a search for the band edges over many further k-points): 60 s on 16 vCPUs (Intel Xeon).", "Together these used 23 vCPU-minutes."]}}